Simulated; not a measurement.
{"formula": "NiAl", "space_group": "Pm-3m", "property": "relaxed structure and ground state", "method": {"name": "BEEF-vdW", "program": "VASP 6.6.1", "in_general": "The crystal is relaxed with density functional theory in VASP, a plane-wave PAW code, using BEEF-vdW, a nonlocal van der Waals functional that was trained on molecules, solids and surfaces, with spin. DFT starts from a learned potential's guess (PET-MAD or PET-OMat) where that lies near the starting structure, and from the starting structure too where the guess goes far. A few collinear magnetic orders are tried wherever a moment survives, and the relaxation keeps the starting symmetry unless such an order lowers it. All this is at 0 K, for perfectly ordered crystals, without zero-point energy, spin–orbit coupling or a Hubbard U. VASP gives the energies, forces and stresses, and our own optimiser moves the atoms and the cell, with the stress corrected for the finite cutoff."}, "values": {"volume_Å3_per_atom": 12.21, "density_g_per_cm3": 5.83, "formation_energy_eV_per_atom": -0.659, "band_gap_eV": 0.0, "magnetic_order": "none"}, "structure": {"cell": {"a": 2.901}, "sites": [["Ni", "1a", 0, 0, 0], ["Al", "1b", 0.5, 0.5, 0.5]], "relaxed_in": "BEEF-vdW", "starting_structure": "a measured one from the Crystallography Open Database", "before_relaxation": {"space_group": "Pm-3m", "cell": {"a": 2.881}, "sites": [["Ni", "1a", 0, 0, 0], ["Al", "1b", 0.5, 0.5, 0.5]]}}, "measured": ["Measured at an unlisted temperature: a = 2.881 Å (Wyckoff, Crystal Structures, volume 1, 1963; COD 9008802). The relaxed volume is 2.1% larger."], "notes_on_the_results": {"notes": ["Relaxed NiAl: space group Pm-3m, 2 atoms in the primitive cell, 12.21 Å³ per atom, 5.83 g/cm³", "Neighbours: Ni has 8 Al at 2.51 Å and 6 Ni at 2.90 Å. Al has 8 Ni at 2.51 Å and 6 Al at 2.90 Å.", "Formation energy: −0.659 eV per atom, from ferromagnetic fcc Ni (space group Fm-3m) and fcc Al (space group Fm-3m).", "Magnetism: no moments. No lower state came from starting with parallel spins.", "Band gap (BEEF-vdW): none, so it is a metal. The density of states at the Fermi level, averaged over about 0.1 eV, is 0.41 per eV per atom."]}, "run_times": {"this_calculation": ["VASP, BEEF-vdW single point, 3 runs (2 atoms, light settings): from 12 s (1,458 k-points) to 22 s (1,458 k-points, spin-polarised) on 16 vCPUs (AMD EPYC), summing to 49 s.", "The learned potential PET-OMat, finite-difference Hessian to precondition DFT's relaxation, 2 runs (2 atoms): 8 to 10 s each on 4 vCPUs (Intel Xeon).", "VASP, BEEF-vdW relaxation, 2 runs (2 atoms, 3 steps): 44 s (2,048 k-points) and 55 s (4,394 k-points) on 16 vCPUs (AMD EPYC).", "VASP, BEEF-vdW single point with band energies (2 atoms, 2,048 k-points, bands at 176 k-points): 22 s on 16 vCPUs (AMD EPYC).", "Together these used 47 vCPU-minutes."]}}